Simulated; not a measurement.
{"formula": "CuAlTeSe", "space_group": "Cc", "property": "lattice thermal conductivity", "of": {"temperature_K": 600}, "method": {"name": "the phonons' Boltzmann equation with three-phonon, four-phonon and isotope scattering, and wave-like tunnelling between branches, on forces from r²SCAN", "program": "The DFT code, phono3py 4.13 and FourPhonon 1.3, with our own scripts for the force constants", "known_error": "In our test of r²SCAN near 300 K on 7 crystals with such strongly damped phonons, it was typically a factor of 1.4 from the measured value, and mostly too low."}, "notes": ["Te and Se are ordered here on sites with like surroundings, over which a real sample may mix them at random. The conductivity is the ordered model's. Scattering by disorder is left out, so the disordered alloy's may be several times lower, above all where it mixes unlike masses.", "The conductivity is a mean over directions, for the perfect lattice as it is at 0 K, whether or not that survives to this temperature.", "The force constants were fitted to the forces in 178 randomly displaced supercells, with Born charges found by perturbation theory with r²SCAN.", "The strongest bonds set the cubic forces' share, which says little of a loosely held atom.", "The carriers' medians are weighted by the heat that each mode carries, and that of the free path needn't be the product of the other two. These medians follow whichever modes still carry the heat, so more scattering can raise them.", "Branches are counted from the lowest at each wavevector.", "The phonons' mesh has 1,458 wavevectors, and a listed mode's share of the heat is that of all its equivalent wavevectors together. The modes nearest Γ also stand for the longer waves that the mesh misses, so their shares, and those of the lowest frequencies, depend on the mesh. The four-phonon rates are sampled at random, so the lifetime and share of a mode that is scattered mostly that way can be far off.", "Tunnelling between branches is in the conductivity, and is left out of the shares of the heat and of the medians.", "The grains' walls are taken to scatter every phonon. The values by axis within one grain have the bulk crystal's tunnelling.", "Wavevectors q are in the reciprocal axes of the conventional cell. After ≡ comes the shortest equivalent one.", "The values leave out spin–orbit coupling.", "The remaining notes are on the crystal's structure and ground state.", "r²SCAN puts Cu's and Ag's filled d levels too high, so such a compound's gap is typically 0.6 to 1.1 eV too narrow, and can close."], "caution": "Some of these results are doubtful; see the notes after them.", "values": {"conductivity_W_per_m_K": 3.0, "conductivity_by_axis_W_per_m_K": {"a": 2.9, "b": 2.8, "c": 3.1}, "isotopically_pure_conductivity_W_per_m_K": 3.0, "conductivity_in_100_nm_grains_W_per_m_K": 1.7, "conductivity_by_axis_within_one_100_nm_grain_W_per_m_K": {"a": 1.7, "b": 1.6, "c": 1.8}, "frequency_below_which_heat_is_carried_in_100_nm_grains_cm-1": {"50%": 42, "90%": 104}, "percent_of_heat_by_the_lowest_three_branches_in_100_nm_grains": 77, "lattice_thermal_diffusivity_mm2_per_s": 1.8, "isochoric_heat_capacity_MJ_per_m3_K": 1.67, "heat_carriers": {"median_free_path_nm": 70, "median_speed_km_per_s": 2.3, "median_lifetime_ps": 27, "percent_of_heat_capacity_that_carries_half_the_heat": 0.48}, "frequency_below_which_heat_is_carried_cm-1": {"50%": 32, "90%": 72}, "percent_of_heat_by_frequency_cm-1": {"0 to 20": 25, "20 to 40": 40, "40 to 60": 21, "60 to 80": 5, "80 to 100": 2, "100 to 120": 2, "over 120": 4}, "percent_of_heat_by_branch": {"1": 39, "2": 30, "3": 18, "4": 1, "5": 2, "6": 1, "7 to 24": 8}, "modes_that_carry_the_most_heat": [{"branch": 1, "at": "q = (1/9, 1/9, −1/9)", "equivalent_wavevectors": 4, "frequency_cm-1": 16, "speed_km_per_s": 2.6, "lifetime_ps": 120, "percent_of_heat": 2.6}, {"branch": 1, "at": "q = (1/9, 1/9, 0)", "equivalent_wavevectors": 4, "frequency_cm-1": 16, "speed_km_per_s": 2.7, "lifetime_ps": 100, "percent_of_heat": 2.4}, {"branch": 1, "at": "q = (0, 1/9, 0)", "equivalent_wavevectors": 2, "frequency_cm-1": 9, "speed_km_per_s": 1.9, "lifetime_ps": 390, "percent_of_heat": 2.3}, {"branch": 1, "at": "q = (1/9, 0, −1/9)", "equivalent_wavevectors": 2, "frequency_cm-1": 12, "speed_km_per_s": 2.2, "lifetime_ps": 220, "percent_of_heat": 2.2}, {"branch": 2, "at": "q = (1/9, 0, −1/9)", "equivalent_wavevectors": 2, "frequency_cm-1": 13, "speed_km_per_s": 2.4, "lifetime_ps": 170, "percent_of_heat": 1.9}, {"branch": 3, "at": "q = (1/9, 1/9, −1/9)", "equivalent_wavevectors": 4, "frequency_cm-1": 32, "speed_km_per_s": 4.3, "lifetime_ps": 31, "percent_of_heat": 1.9}, {"branch": 1, "at": "q = (1/9, 0, 0)", "equivalent_wavevectors": 2, "frequency_cm-1": 12, "speed_km_per_s": 2.2, "lifetime_ps": 180, "percent_of_heat": 1.9}, {"branch": 3, "at": "q = (1/9, 0, 0)", "equivalent_wavevectors": 2, "frequency_cm-1": 26, "speed_km_per_s": 4.7, "lifetime_ps": 40, "percent_of_heat": 1.8}], "heat_capacity_weighted_anharmonic_linewidth_percent_of_frequency": 4.2, "that_linewidth_without_four_phonon_scattering_percent": 2.1, "cubic_forces_at_classical_thermal_displacements_percent_of_harmonic": 28, "four_phonon_percent_of_heat_carrying_phonons_scattering": 22, "tunnelling_percent_of_conductivity": 5}, "structure": {"cell": {"a": 8.228, "b": 8.225, "c": 7.037, "beta": 124.99}, "sites": [["Cu", "4a", 0, 0.1375, 0], ["Al", "4a", 0.0245, 0.3869, 0.499], ["Te", "4a", 0.1355, 0.1218, 0.7498], ["Se", "4a", 0.1385, 0.3758, 0.2491]], "relaxed_in": "r²SCAN", "starting_structure": "a calculated one from the Open Quantum Materials Database"}, "ground_state": {"method": "r²SCAN", "program": "dft", "energy_above_hull_meV_per_atom": 16, "magnetic_order": "none"}, "notes_on_the_results": {"notes": ["The conductivity would be 31% higher without four-phonon scattering, and 1% lower in the relaxation-time approximation.", "Our own correction for the longest sound waves, which phono3py's mesh samples poorly, gives 14% of the conductivity.", "Tunnelling isn't calculated again for the mean values without four-phonon scattering, with one isotope of each element and in grains, but is held at 0.13 W/(m K).", "By the fitted force constants, the lowest optical mode at Γ is 63 cm⁻¹, moving the atoms mostly along b, with 50% of its kinetic energy on Cu, 29% on Te and 19% on Se; and the lowest mode of the waves that double the cell, at the zone-boundary point q = (1, 0, 0) ≡ (0, 1, 0), is 50 cm⁻¹, with 53% of its kinetic energy on Te and 39% on Cu.", "At 600 K its phonons are strongly damped. Heat then also shifts their frequencies, which is left out, and can change the value by a third or more.", "A separate calculation of its harmonic spectrum, by frozen waves, found no imaginary mode at its own wavevectors."]}, "run_times": {"this_property": ["Drawing of randomly displaced supercells: 2 s on 4 vCPUs (Intel Xeon).", "r²SCAN single point, 94 runs: from 8 s (32 atoms, 12 k-points) to 31 s (40 atoms, 16 k-points) on 16 vCPUs, summing to 21 min.", "r²SCAN single point, 88 runs: from 19 s (24 atoms, 9 k-points) to 39 s (40 atoms, 6 k-points) on 4 vCPUs (AMD EPYC), summing to 41 min.", "r²SCAN DFPT permittivity and Born charges with their ground state (8 atoms, 75 k-points, 320-point k-mesh for the density and further k-points of its own for the field's response): 65 s on 16 vCPUs (AMD EPYC).", "phono3py and FourPhonon, phonon Boltzmann transport with three-phonon scattering and randomly sampled four-phonon processes, after a fit of force constants to given forces (8 atoms, 1,458 three-phonon q-points): 3.9 min on 16 vCPUs (Intel Xeon).", "Together these used 9.5 vCPU-hours."]}}